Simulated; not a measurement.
{"material": "amorphous SiO₂/largely crystalline HfO₂ with an oxide layer of 50% Ca and 50% Pb", "family": "dipole layers between amorphous silica and largely crystalline hafnia", "design": {"dopant": "Ca", "codopant": "Pb", "share": 50}, "added_cations_1e14_per_cm2": {"Ca": 3.63, "Pb": 3.63}, "method": "Learned potentials made this structure. NEP89 quenched the two films, and PET-MAD relaxed them, and then, with every mass set to 25 u, melted the middle of the stack at 5000 K, held it at 3200 K for 4.5 ps, cooled it to 1400 K in 9 ps and then to 100 K, and relaxed it. r²SCAN at 500 eV (PAW, Γ point, dipole correction) then relaxed it for up to 12 steps, towards 0.12 eV/Å. Atoms tagged 0 stayed where the potentials put them, and those tagged 2 moved as one body. The undoped stacks' and crystalline oxides' values were calculated beforehand in the DFT code, with the same PAW files. A threshold shift is the vacuum step of a blank, which is the same stack with a layer of HfO₂, less this stack's.", "check_against_measurements": "This method missed its check: for six elements, differences between mean shifts were 0.32 V off, where 0.25 was allowed and predicting no change gives 0.44. That supports a large change's direction, and not its size. The other quantities are unchecked. No measured shift was compared for Ca. No measured shift was compared for Pb.", "limits": "There is no silicon channel, gate metal or fixed charge, and the layer was put at the interface by hand. The potentials have no explicit long-range electrostatics. PET-MAD's energies favour large dipoles more than r²SCAN's do, so it probably exaggerates differences between layers. The slab's free faces can set its gap. The melt's height is fixed by an assumed volume for each oxide, which the added thickness mostly repeats.", "note": "This is one small glass. Its step scatters from glass to glass by 0.6 to 1.2 V, depending on the layer, so only the mean of many is a prediction. A state's shares are as the DFT code divides it among the atoms, and another division would give other shares.", "zero_of_the_shifts": "The blank only adds HfO₂ to HfO₂, which should shift nothing, yet its vacuum step lies 0.26 ± 0.05 V from that of the stack with no layer, for an unknown cause. So the zero of these shifts is unsure by about that much, and those from the blank were mostly more negative than the measured ones.", "threshold_shift_of_all_cells_V": {"mean": -0.841, "standard_error": 0.073, "cells": 128, "mean_from_the_stack_with_no_layer": -0.576}, "r2SCAN": {"vacuum_step_hafnia_less_silica_eV": -1.327, "slab_gap_eV": 3.505, "highest_filled_state_shares": {"O": 0.69, "Si": 0.01, "Hf": 0.03, "Ca": 0.01, "Pb": 0.27}, "lowest_empty_state_shares": {"O": 0.4, "Si": 0.0, "Hf": 0.6, "Ca": 0.0, "Pb": 0.0}, "threshold_shift_V": -0.528, "largest_force_left_eV_per_angstrom": 0.675, "dopants": {"Ca": {"effective_coordination_number": 4.53, "oxygen_bond_angstrom": 2.328, "share_of_its_oxygens_on_Si": 0.36, "share_of_its_oxygens_on_Hf": 0.64}, "Pb": {"effective_coordination_number": 3.89, "oxygen_bond_angstrom": 2.392, "share_of_its_oxygens_on_Si": 0.44, "share_of_its_oxygens_on_Hf": 0.56}}, "Si_O_Si_bridges": 44, "oxygens_on_one_Si": 8, "O_O_bonds": 0}, "structure_from_the_learned_potentials": {"cell_angstrom": [10.5, 10.5, 29.0], "elements": "O O O O O O O O O O Si O O Si O Si O Si Si Si O O Si O Si Si O O O O O O O O O Si Si Si Si O O O O Si Si Si Si O O O O O O Si O Si Si Si O Si Si O O O Si O O O O O O O Hf O O Hf O O O Hf Hf O Hf O Hf Hf Hf Hf O Hf O O Hf O O O Hf Hf Hf O O O O O O O O O O O O Hf Hf O Hf Hf O O O Hf O O Hf O O O O O Hf O O O O O O Hf O O Hf O O O O Hf Ca Pb Ca O O Pb Ca Pb O Ca Pb O O O O O", "tags": "0000001010011001100101110011100000010111111100110101001010111010101111111112112222111122112121221122222111122212112212111111212121221221221122221111111111111111", "positions_angstrom": [[5.554, 1.892, 6.155], [6.562, 4.452, 5.647], [10.26, 9.547, 7.593], [0.335, 1.472, 8.711], [4.855, 10.169, 7.52], [3.696, 0.195, 5.179], [9.804, 4.716, 11.995], [0.95, 10.071, 5.266], [1.193, 9.046, 12.835], [6.982, 8.707, 7.621], [5.445, 3.518, 6.45], [4.543, 0.13, 14.939], [4.573, 0.98, 11.383], [2.313, 3.588, 6.083], [0.058, 5.784, 7.858], [3.552, 7.006, 9.503], [2.713, 5.561, 12.186], [0.138, 5.9, 6.244], [1.889, 1.726, 8.315], [5.997, 10.244, 14.316], [4.656, 7.613, 8.425], [1.977, 7.139, 9.035], [3.743, 6.843, 12.378], [8.282, 4.418, 9.754], [2.177, 0.62, 5.639], [10.296, 10.442, 8.921], [8.872, 2.975, 13.789], [1.956, 0.795, 11.796], [0.834, 2.885, 13.061], [8.821, 9.131, 5.562], [3.919, 3.954, 5.992], [5.776, 3.847, 8.039], [0.394, 7.495, 5.894], [2.238, 0.575, 7.248], [6.264, 9.827, 5.379], [5.807, 10.436, 11.306], [7.304, 8.705, 6.007], [3.14, 1.599, 11.042], [0.742, 6.088, 9.269], [7.8, 6.28, 11.64], [8.836, 0.197, 9.567], [6.067, 5.552, 9.944], [3.653, 7.72, 10.98], [2.682, 4.65, 10.829], [7.601, 5.665, 6.09], [6.919, 4.729, 8.843], [8.734, 0.853, 11.053], [5.801, 9.673, 12.74], [7.612, 5.646, 7.712], [3.668, 5.392, 9.762], [9.173, 5.46, 5.643], [7.172, 0.816, 11.374], [2.057, 3.175, 7.631], [10.387, 9.056, 6.05], [0.728, 9.738, 10.083], [5.102, 0.3, 6.036], [6.368, 5.472, 11.545], [5.566, 8.991, 8.385], [1.268, 4.728, 10.033], [0.844, 10.093, 11.686], [9.839, 3.194, 12.522], [7.103, 7.134, 5.552], [6.483, 3.974, 12.067], [1.957, 2.213, 5.217], [8.973, 5.47, 10.844], [1.336, 4.87, 5.733], [5.769, 9.531, 9.936], [5.297, 6.318, 12.414], [3.119, 3.189, 11.345], [9.986, 6.569, 10.188], [2.954, 1.49, 9.461], [9.378, 2.31, 11.23], [1.746, 3.419, 14.747], [2.933, 1.39, 17.88], [8.019, 9.841, 19.481], [1.307, 7.158, 22.288], [9.755, 9.756, 15.31], [1.28, 1.326, 19.98], [8.306, 5.792, 23.764], [10.057, 4.492, 23.393], [4.809, 1.908, 22.291], [4.809, 5.789, 23.76], [8.354, 2.946, 18.301], [5.13, 10.015, 18.72], [3.236, 0.424, 19.584], [9.731, 5.278, 16.394], [6.555, 9.741, 23.39], [6.559, 4.496, 23.391], [0.913, 2.343, 16.123], [6.535, 0.664, 19.608], [6.555, 8.269, 21.998], [1.219, 6.65, 20.084], [1.306, 1.907, 22.293], [10.116, 6.627, 17.917], [1.305, 8.598, 23.814], [8.304, 0.539, 23.768], [4.635, 8.091, 18.239], [9.766, 0.227, 19.712], [10.054, 9.743, 23.391], [3.058, 3.018, 22.007], [10.057, 3.019, 22.005], [8.304, 8.598, 23.811], [4.81, 3.349, 23.818], [3.572, 3.593, 15.344], [5.077, 4.559, 19.416], [8.041, 4.554, 19.421], [8.374, 6.919, 20.198], [4.803, 0.539, 23.763], [10.057, 8.268, 22.001], [3.056, 8.27, 22.001], [4.799, 7.065, 20.178], [8.306, 7.157, 22.286], [3.309, 5.345, 19.724], [1.577, 7.974, 16.316], [4.806, 7.157, 22.287], [3.058, 4.492, 23.393], [2.844, 9.028, 19.043], [1.307, 5.788, 23.762], [9.798, 1.474, 18.072], [6.524, 5.909, 19.653], [2.206, 3.882, 19.128], [3.119, 6.521, 18.113], [1.366, 7.858, 18.234], [0.93, 5.115, 15.349], [8.307, 3.35, 23.818], [6.706, 1.836, 17.951], [10.054, 5.74, 21.806], [8.457, 3.706, 16.437], [8.307, 1.906, 22.293], [10.258, 4.093, 18.311], [1.306, 3.346, 23.821], [3.049, 0.491, 21.807], [8.299, 1.833, 20.178], [3.057, 5.742, 21.807], [10.052, 0.49, 21.808], [9.876, 5.674, 19.702], [4.806, 8.597, 23.814], [6.554, 0.491, 21.807], [1.214, 2.479, 18.174], [4.768, 1.588, 20.231], [1.304, 0.538, 23.765], [6.558, 5.741, 21.804], [6.559, 3.02, 22.004], [3.055, 9.744, 23.392], [4.711, 1.821, 16.485], [9.521, 8.379, 13.658], [9.243, 1.395, 15.386], [6.347, 7.001, 17.994], [8.662, 6.671, 15.583], [6.692, 3.352, 14.147], [2.955, 6.286, 15.784], [6.108, 6.98, 15.214], [9.731, 10.471, 12.049], [2.651, 9.289, 14.758], [8.635, 8.69, 16.974], [4.408, 8.037, 16.315], [0.123, 9.321, 18.691], [6.962, 1.051, 14.515], [3.482, 7.443, 13.817], [6.831, 9.002, 15.01]]}, "structure_after_r2SCAN": {"cell_angstrom": [10.5, 10.5, 29.0], "elements": "O O O O O O O O O O Si O O Si O Si O Si Si Si O O Si O Si Si O O O O O O O O O Si Si Si Si O O O O Si Si Si Si O O O O O O Si O Si Si Si O Si Si O O O Si O O O O O O O Hf O O Hf O O O Hf Hf O Hf O Hf Hf Hf Hf O Hf O O Hf O O O Hf Hf Hf O O O O O O O O O O O O Hf Hf O Hf Hf O O O Hf O O Hf O O O O O Hf O O O O O O Hf O O Hf O O O O Hf Ca Pb Ca O O Pb Ca Pb O Ca Pb O O O O O", "tags": "0000001010011001100101110011100000010111111100110101001010111010101111111112112222111122112121221122222111122212112212111111212121221221221122221111111111111111", "positions_angstrom": [[5.554, 1.892, 6.155], [6.562, 4.452, 5.647], [10.26, 9.547, 7.593], [0.335, 1.472, 8.711], [4.855, 10.169, 7.52], [3.696, 0.195, 5.179], [9.686, 4.74, 12.013], [0.95, 10.071, 5.266], [1.165, 9.026, 12.885], [6.982, 8.707, 7.621], [5.445, 3.518, 6.45], [4.303, 0.058, 14.936], [4.653, 1.014, 11.334], [2.313, 3.588, 6.083], [0.058, 5.784, 7.858], [3.529, 6.986, 9.44], [2.679, 5.533, 12.109], [0.138, 5.9, 6.244], [1.889, 1.726, 8.315], [5.687, 9.975, 14.293], [4.656, 7.613, 8.425], [1.964, 7.12, 8.971], [3.684, 6.832, 12.26], [8.293, 4.451, 9.739], [2.177, 0.62, 5.639], [10.296, 10.442, 8.921], [8.783, 3.111, 14.001], [2.049, 0.716, 11.834], [0.6, 2.739, 12.823], [8.821, 9.131, 5.562], [3.919, 3.954, 5.992], [5.776, 3.847, 8.039], [0.394, 7.495, 5.894], [2.238, 0.575, 7.248], [6.264, 9.827, 5.379], [5.714, 10.298, 11.335], [7.304, 8.705, 6.007], [3.173, 1.561, 11.038], [0.746, 6.07, 9.258], [7.786, 6.408, 11.547], [8.842, 0.227, 9.592], [6.048, 5.547, 9.927], [3.578, 7.725, 10.903], [2.671, 4.602, 10.77], [7.601, 5.665, 6.09], [6.919, 4.729, 8.843], [8.664, 0.772, 11.114], [5.428, 9.508, 12.699], [7.612, 5.646, 7.712], [3.645, 5.37, 9.706], [9.173, 5.46, 5.643], [7.168, 0.421, 11.511], [2.057, 3.175, 7.631], [10.387, 9.056, 6.05], [0.695, 9.747, 10.127], [5.102, 0.3, 6.036], [6.396, 5.525, 11.523], [5.566, 8.991, 8.385], [1.247, 4.688, 9.999], [0.832, 10.093, 11.745], [9.581, 3.231, 12.558], [7.103, 7.134, 5.552], [6.59, 4.069, 12.108], [1.957, 2.213, 5.217], [8.949, 5.529, 10.818], [1.336, 4.87, 5.733], [5.709, 9.477, 9.93], [5.25, 6.347, 12.324], [3.115, 3.159, 11.326], [10.029, 6.584, 10.202], [2.945, 1.459, 9.461], [8.891, 2.338, 11.393], [1.384, 2.876, 14.626], [2.341, 0.533, 17.578], [7.416, 9.01, 19.101], [0.683, 6.257, 21.946], [9.271, 9.036, 15.128], [0.652, 0.468, 19.663], [7.683, 4.892, 23.421], [9.433, 3.592, 23.05], [4.185, 1.008, 21.948], [4.185, 4.889, 23.418], [7.773, 2.105, 17.991], [4.496, 9.104, 18.663], [2.625, -0.442, 19.284], [9.097, 4.419, 15.877], [5.931, 8.841, 23.048], [5.936, 3.596, 23.048], [0.513, 1.579, 15.804], [5.94, -0.163, 19.321], [5.932, 7.368, 21.656], [0.617, 5.787, 19.712], [0.682, 1.006, 21.95], [9.55, 5.742, 17.499], [0.682, 7.697, 23.471], [7.681, -0.361, 23.425], [4.026, 7.267, 18.047], [9.17, -0.635, 19.36], [9.431, 8.843, 23.048], [2.434, 2.118, 21.664], [9.433, 2.118, 21.662], [7.68, 7.698, 23.468], [4.186, 2.448, 23.475], [3.165, 3.268, 15.237], [4.421, 3.711, 18.846], [7.447, 3.648, 19.198], [7.756, 6.052, 19.839], [4.18, -0.361, 23.42], [9.433, 7.368, 21.658], [2.433, 7.369, 21.658], [4.163, 6.115, 19.871], [7.682, 6.256, 21.943], [2.671, 4.523, 19.338], [0.995, 7.35, 15.855], [4.182, 6.257, 21.944], [2.434, 3.592, 23.05], [2.172, 8.18, 18.714], [0.684, 4.888, 23.419], [9.208, 0.615, 17.7], [5.915, 4.994, 19.289], [1.606, 3.018, 18.802], [2.49, 5.724, 17.718], [0.74, 7.007, 17.809], [0.549, 4.513, 15.23], [7.684, 2.449, 23.475], [6.086, 1.039, 17.719], [9.43, 4.84, 21.463], [7.616, 3.051, 16.23], [7.683, 1.006, 21.95], [9.648, 3.209, 17.966], [0.682, 2.446, 23.478], [2.425, -0.41, 21.464], [7.728, 0.961, 19.855], [2.433, 4.841, 21.464], [9.429, -0.41, 21.465], [9.262, 4.843, 19.309], [4.182, 7.697, 23.472], [5.93, -0.409, 21.464], [0.598, 1.622, 17.868], [4.143, 0.786, 19.892], [0.68, -0.362, 23.422], [5.935, 4.84, 21.461], [5.936, 2.119, 21.661], [2.431, 8.844, 23.049], [4.159, 1.636, 16.655], [10.054, 7.481, 13.938], [8.994, 0.672, 14.888], [5.716, 6.166, 17.709], [8.107, 5.89, 15.188], [6.248, 2.842, 13.984], [2.547, 5.742, 15.362], [5.575, 6.568, 14.964], [9.78, 10.601, 12.113], [2.552, 9.053, 14.87], [8.036, 7.974, 16.666], [3.793, 7.556, 16.167], [-0.486, 8.454, 18.328], [6.864, 0.599, 14.352], [3.378, 7.349, 13.713], [6.248, 8.622, 15.031]]}, "run_times": ["melt and quench of 2 cells with the learned potential PET-MAD, 64 runs (160 atoms): 2,418 to 5,605 s each on 4 vCPUs (AMD EPYC, Intel Xeon).", "r²SCAN relaxation, 128 runs (160 atoms): 101 to 1,026 s each on 16 vCPUs (AMD EPYC, Intel Xeon).", "HSE06 single point, 4 runs (160 atoms): 413 to 654 s each on 16 vCPUs (AMD EPYC)."]}